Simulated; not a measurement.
{"step": "CCC(C)O* → CCO* + C2*", "face": "Mo(110)", "about": "Part of a network of reactions for the thermal atomic layer deposition of Mo on itself. The slab was cut from the crystal at rev-vdW-DF2's lattice (a = 3.149 Å), and is 6.7 Å thick, with its lowest 50% of atoms held. In rev-vdW-DF2's tests of this slab with Cl, CO and an adatom, a finer k-mesh than the energies' moved an energy of adsorption by up to 0.03 eV (1.5%), a wider cell (where the site was the same) by 0.02 eV (0.8%), and more held layers by 0.02 eV (0.9%), where the percentages are of those energies' mean size. ", "method": "Plane-wave PAW DFT in our DFT code. rev-vdW-DF2 made the structures and vibrations, from starts that learned potentials proposed, and r²SCAN+rVV10, optB88-vdW and RPBE are single points on those structures. optB88-vdW is close kin to rev-vdW-DF2, so their agreement shows little, and RPBE has no dispersion, so it binds large fragments too weakly. A star marks what is adsorbed. Each fragment is alone in its cell on a clean face, where a film that grows is crowded and rough. Energies are electronic, with no zero-point energy unless they say so. The slab is Mo64, with its lowest 32 atoms held, in a cell of 1.12 nm² by 22.5 Å, with a dipole correction. Its k-mesh is 2×2 shifted for structures and 3×3 for energies, which are extrapolated from a Gaussian smearing of 0.2 eV. Each energy had a search for lower electronic states. rev-vdW-DF2's also tested for a magnet, and the other methods have spin only where it found one. Wavenumbers are with the slab held still, so by the reduced mass the stretch of a bond to one of its atoms is too low, by up to about half where that atom is much the lighter. Reactants and products are each at their lowest found, and apart, from runs that aren't among those timed here. Atoms count as bonded within 1.22 times the sum of their covalent radii plus 0.1 Å, and hollows of different stacking aren't told apart.", "search": "The learned potential PET-MAD began 18 scans and 40 guesses with the bonds half made, and refined the lowest, which it also tried at 24 other places. Another learned potential climbed from 32 copies of the lowest tops. DFT tried 1 of the lowest paths, and a lower one may exist. Moves between sites and conformers are taken to be faster than the step. One calculator jumped between all these structures, which is the likely cause of any warning on its trajectory's energy.", "known_errors": ["Against 15 barriers of small molecules on Ru, Rh, Ir and NiAl, derived from measurements (three are those of functionals that match molecular beams, one of them RPBE), the mean absolute error was 0.41 eV (46% of the mean size) in rev-vdW-DF2, 0.50 (55%) in r²SCAN+rVV10, 0.35 (39%) in optB88-vdW and 0.16 (18%) in RPBE. On average rev-vdW-DF2 put the 7 from the gas 0.56 eV (77%) too low, the 5 splittings on the surface 0.29 eV (31%) too low and the 3 recombinations 0.28 eV (22%) too high. In rev-vdW-DF2, 29 differences between them of over 0.2 eV (0.87 on average) were 58% off, and 86% had the right sign. So rev-vdW-DF2 missed our pass mark (0.2 eV and 25%, with differences under 50% off and 85% right in sign). RPBE met it. Trends between faces are barely tested. No measured case had a halogen, a precursor or a large ligand, or was on Mo or a silicide.", "No measured case had B, Si, P, a bare cluster or a C–C scission, and the error in an energy of formation grows with each atom.", "A random 162 steps were searched again on PET-MAD alone, about three times as hard and from another seed. In rev-vdW-DF2 its top was over 0.1 eV lower (about 14% of a typical barrier) in 24, and that much higher in 11. Only 10 of the lower ones were converged saddles that lead to the products, and those were at most 0.5 eV lower.", "As a test of the program alone, VASP made r²SCAN+rVV10 single points on the same structures for 1099 steps of smaller fragments without spin. Its barriers differed from our DFT code's by a mean 0.004 eV (0.6% of their mean size), and by at most 0.03."], "outcome": "The top is a saddle that was converged on DFT's forces, with a negative curvature along its mode. DFT relaxations from its two sides gave the structures before and after it. Those could stop at 0.05 eV/Å, so either may be a shelf and no true minimum.", "top_above_the_reactants_eV": {"rev-vdW-DF2": 0.48, "r²SCAN+rVV10": 0.59, "optB88-vdW": 0.43, "RPBE": 0.15, "range": "0.44 eV, 107% of their mean size (0.16 eV without RPBE)"}, "reaction_energy_eV": {"rev-vdW-DF2": -0.81, "r²SCAN+rVV10": -0.86, "optB88-vdW": -0.85, "RPBE": -1.02, "range": "0.21 eV, 24% of their mean size (0.05 eV without RPBE)", "signs": "agree"}, "rates": {"about": "By transition-state theory, at kT/h over the highest in free energy of the top and the two sides, with no tunnelling, diffusion or count of equivalent paths. Where two fragments meet, a constant is per site, and is to be multiplied by both coverages. The adsorbate's atoms vibrate harmonically on a rigid slab, with imaginary modes and those under 50 cm⁻¹ raised to that, which understates the entropy of what is loosely bound.", "°C": [200, 300, 400], "forward": {"rev-vdW-DF2_zero_point_change_to_the_top_eV": -0.04, "rev-vdW-DF2_prefactor_over_the_top_at_300_°C_per_s": "6.5e+13", "log10_rate_constant_per_s": {"rev-vdW-DF2": [9.1, 10.0, 10.6], "r²SCAN+rVV10": [7.9, 9.0, 9.8], "optB88-vdW": [9.6, 10.4, 11.0], "RPBE": [12.6, 12.9, 13.1], "range": [4.7, 3.9, 3.3], "range_without_RPBE": [1.7, 1.4, 1.2]}}, "backward": {"rev-vdW-DF2_zero_point_change_to_the_top_eV": -0.01, "rev-vdW-DF2_prefactor_over_the_top_at_300_°C_per_s": "1.7e+13", "log10_rate_constant_per_s": {"rev-vdW-DF2": [-0.4, 2.0, 3.7], "r²SCAN+rVV10": [-2.1, 0.6, 2.5], "optB88-vdW": [-0.4, 2.0, 3.7], "RPBE": [0.8, 3.0, 4.6], "range": [2.9, 2.4, 2.1], "range_without_RPBE": [1.7, 1.4, 1.2]}}}, "in_rev-vdW-DF2": {"apart": {"CCC(C)O*": "C to 3 Mo (×4); O to 2 Mo", "C2*": "C to 3 Mo (×2)", "CCO*": "C to 3 Mo (×2); O to 1 Mo"}, "along_the_path": {"before": {"eV_against_the_top_on_the_structures_mesh": -0.12, "parting_C2–C3_Å": 1.55, "bonded": "C to 3 Mo (×3); C to 1 Mo"}, "top": {"eV_against_the_top_on_the_structures_mesh": 0.0, "parting_C2–C3_Å": 1.83, "bonded": "C to 3 Mo (×3); C to 1 Mo"}, "after": {"eV_against_the_top_on_the_structures_mesh": -0.92, "parting_C2–C3_Å": 3.23, "bonded": "C to 3 Mo (×3)"}}, "at_the_top": {"bonds_to_the_slab_Å": {"C1–Mo(s)": [2.06, 2.19, 2.21], "C2–Mo(s)": [2.1, 2.23, 2.29], "C3–Mo(s)": [2.56], "C4–Mo(s)": [2.1, 2.13, 2.18]}, "own_bonds_Å": {"C1–C2": 1.37, "C2–C3": 1.83, "C3–C4": 1.43, "C3–O5": 1.2}, "bader_charge_e": -2.24, "bader_charges_e": {"C1": -0.71, "C2": -0.64, "C3": 0.98, "C4": -0.81, "O5": -1.05}, "work_function_eV": {"clean": 4.84, "with_it": 5.41}, "d_band_centre_of_the_bonded_atoms_when_clean_eV": -0.21, "largest_move_of_a_slab_atom_Å": 0.17, "wavenumbers_cm-1": "392i 59 168 273 335 354 390 436 471 564 571 636 1007 1271 1754", "structure_Å": "C1 0.00 0.00 1.38; C2 -1.08 0.85 1.42; C3 -1.64 2.30 2.37; C4 -1.96 3.28 1.38; O5 -1.64 2.17 3.56; Mo(s) -1.50 -0.94 0.06; Mo(s) 1.31 -0.99 0.15; Mo(s) 0.45 1.63 -0.01; Mo(s) -2.46 1.63 0.04; Mo(s) -3.37 4.25 0.11; Mo(s) -0.58 4.19 0.09"}}, "run_times": ["a search for a fragment's poses with the learned potential PET-MAD (69 atoms): 332 s on 16 vCPUs (AMD EPYC).", "a search for a step's saddles with the learned potential PET-MAD (69 atoms): 215 s on 16 vCPUs (AMD EPYC).", "rev-vdW-DF2 search for a saddle and its ends in our DFT code, with the learned potential PET-MAD choosing the steps (69 atoms): 291 s on 16 vCPUs (AMD EPYC).", "rev-vdW-DF2 relaxation of a slab in our DFT code (64 atoms): 29 s on 16 vCPUs (AMD EPYC).", "rev-vdW-DF2 single point on a slab in our DFT code, with a search for lower electronic states, 3 runs (64 to 69 atoms): 19 to 255 s each on 16 vCPUs (AMD EPYC).", "r²SCAN+rVV10 single point on a slab in our DFT code, with a search for lower electronic states, 2 runs (64 to 69 atoms): 122 to 123 s each on 16 vCPUs (AMD EPYC).", "optB88-vdW single point on a slab in our DFT code, with a search for lower electronic states, 2 runs (64 to 69 atoms): 37 to 53 s each on 16 vCPUs (AMD EPYC).", "RPBE single point on a slab in our DFT code, with a search for lower electronic states, 2 runs (64 to 69 atoms): 32 to 37 s each on 16 vCPUs (AMD EPYC).", "searches for saddles and their ends with a learned potential, and not DFT (69 atoms): 20 s on one shared H100.", "rev-vdW-DF2 force constants of an adsorbate by finite differences in our DFT code (69 atoms): 340 s on 16 vCPUs (AMD EPYC)."]}